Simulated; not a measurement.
{"formula": "Mg2B2O5", "space_group": "P2_1/c", "property": "elastic stiffness", "method": {"name": "r²SCAN, from the stresses under strains of about 1% with the atoms relaxed, at 0 K", "program": "dft", "known_error": "In our tests of r²SCAN on semiconductors and insulators without moments, the bulk modulus was typically 6% from the measured one (167 crystals), and the shear modulus 4%, mostly too high (57)."}, "notes": ["The constants are the independent ones, in Voigt's notation, with x along a and y in the plane of a and b.", "The first three moduli are a polycrystal's, as Hill's means of Reuss's and Voigt's bounds, and they give the sound speeds and the Debye temperature. The hydrostatic bulk modulus is a single crystal's, in the limit of zero pressure. The minimum conductivity is Cahill's estimate of what vibrations alone would carry in the same solid fully disordered, at high temperature, and isn't the crystal's.", "An elastically stable crystal can still have unstable vibrations.", "The remaining notes are on the crystal's structure and ground state.", "The gap in r²SCAN is typically 20 to 30% too narrow, by our tests."], "values": {"bulk_modulus_GPa": 130, "shear_modulus_GPa": 67.3, "young_modulus_GPa": 172, "poisson_ratio": 0.28, "elastically_stable": true, "elastic_constants_GPa": {"C11": 240, "C12": 72.0, "C13": 105, "C22": 181, "C23": 63.5, "C33": 310, "C44": 45.5, "C55": 96.3, "C66": 50.2, "C15": 19.4, "C25": 0.4, "C35": 3.2, "C46": -3.4}, "density_g_per_cm3": 2.91, "hydrostatic_bulk_modulus_GPa": 126, "bulk_modulus_bounds_GPa": [126, 135], "shear_modulus_bounds_GPa": [63.5, 71.1], "universal_anisotropy_index": 0.68, "bulk_over_shear_modulus": 1.93, "young_moduli_along_x_y_z_GPa": [186, 156, 258], "linear_compressibilities_along_x_y_z_per_TPa": [2.29, 4.03, 1.63], "longitudinal_sound_speed_km_per_s": 8.68, "transverse_sound_speed_km_per_s": 4.81, "mean_sound_speed_km_per_s": 5.35, "debye_temperature_K": 752, "minimum_lattice_thermal_conductivity_W_per_m_K": 2.3}, "measured": ["Measured on Mg2B2O5 (phase not stated): Young's modulus 264.6 GPa (single crystal, whiskers, presumably along whisker axis).", "Measured on Mg2B2O5 (phase not stated): Young's modulus 264.6 GPa (single crystal, whisker, along whisker axis).", "Measured: density 2.91 g/cm³ (suanite).", "Measured: density 2.91 g/cm³ (suanite, calculated from X-ray cell)."], "structure": {"cell": {"a": 9.197, "b": 3.109, "c": 12.393, "beta": 104.95}, "sites": [["Mg", "4e", 0.1025, 0.2557, 0.4372], ["Mg", "4e", 0.352, 0.7316, 0.3549], ["B", "4e", 0.1682, 0.1624, 0.6902], ["B", "4e", 0.3572, 0.6886, 0.091], ["O", "4e", 0.0549, 0.2535, 0.0978], ["O", "4e", 0.178, 0.2328, 0.2978], ["O", "4e", 0.2587, 0.7543, 0.4887], ["O", "4e", 0.2977, -0.072, 0.6814], ["O", "4e", 0.4932, 0.232, 0.3875]], "relaxed_in": "r²SCAN", "starting_structure": "a measured one from the Crystallography Open Database"}, "ground_state": {"method": "r²SCAN", "program": "dft", "energy_above_hull_meV_per_atom": 0, "magnetic_order": "none"}, "run_times": {"this_property": ["r²SCAN relaxation in a fixed cell for the elastic constants, 3 runs (36 atoms, 60 k-points): from 20 s (5 steps) to 25 s (2 steps) on 16 vCPUs, summing to 69 s.", "r²SCAN relaxation in a fixed cell for the elastic constants, 5 runs (36 atoms, 60 k-points): from 62 s to 3.2 min (both of those: 6 steps) on 4 vCPUs, summing to 8.3 min.", "r²SCAN relaxation in a fixed cell for the elastic constants (36 atoms, 60 k-points, 5 steps): 3 s on one H100 GPU.", "Together these used 51 vCPU-minutes and 3 s of an H100."]}}